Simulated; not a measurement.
{"material": "amorphous SiO₂/largely crystalline HfO₂ with an oxide layer of 50% Lu and 50% Yb", "family": "dipole layers between amorphous silica and largely crystalline hafnia", "design": {"dopant": "Lu", "codopant": "Yb", "share": 50}, "added_cations_1e14_per_cm2": {"Lu": 3.63, "Yb": 3.63}, "method": "Learned potentials made this structure. NEP89 quenched the two films, and PET-MAD relaxed them, and then, with every mass set to 25 u, melted the middle of the stack at 5000 K, held it at 3200 K for 4.5 ps, cooled it to 1400 K in 9 ps and then to 100 K, and relaxed it. r²SCAN in VASP at 420 eV (PAW, Γ point, dipole correction) then relaxed it for up to 12 steps, towards 0.12 eV/Å. Atoms tagged 0 stayed where the potentials put them, and those tagged 2 moved as one body. A threshold shift is the vacuum step of a blank, which is the same stack with a layer of HfO₂, less this stack's. The learned potential is poor for open 4f shells, so it melted Lu in place of Yb, and only the DFT relaxation tells the two apart. There Yb is trivalent, with its 4f electrons held in the core, so their levels are left out of the gap. Our DFT code has no PAW file of Eu, Gd or Yb with 4f in the core, so VASP calculated these cells. The undoped ones are our DFT code's.", "check_against_measurements": "This method missed its check: for six elements, differences between mean shifts were 0.32 V off, where 0.25 was allowed and predicting no change gives 0.44. That supports a large change's direction, and not its size. The other quantities are unchecked. No measured shift was compared for Lu. No measured shift was compared for Yb.", "limits": "There is no silicon channel, gate metal or fixed charge, and the layer was put at the interface by hand. The potentials have no explicit long-range electrostatics. PET-MAD's energies favour large dipoles more than r²SCAN's do, so it probably exaggerates differences between layers. The slab's free faces can set its gap. The melt's height is fixed by an assumed volume for each oxide, which the added thickness mostly repeats.", "note": "This is one small glass. Its step scatters from glass to glass by 0.6 to 1.2 V, depending on the layer, so only the mean of many is a prediction. A state's shares are of its weight inside VASP's PAW spheres, and another division would give other shares.", "zero_of_the_shifts": "The blank only adds HfO₂ to HfO₂, which should shift nothing, yet its vacuum step lies 0.26 ± 0.05 V from that of the stack with no layer, for an unknown cause. So the zero of these shifts is unsure by about that much, and those from the blank were mostly more negative than the measured ones.", "threshold_shift_of_all_cells_V": {"mean": -0.288, "standard_error": 0.083, "cells": 128, "mean_from_the_stack_with_no_layer": -0.023}, "r2SCAN": {"vacuum_step_hafnia_less_silica_eV": -0.924, "slab_gap_eV": 3.888, "highest_filled_state_shares": {"O": 0.83, "Si": 0.0, "Hf": 0.08, "Yb": 0.09, "Lu": 0.0}, "lowest_empty_state_shares": {"O": 0.15, "Si": 0.0, "Hf": 0.85, "Yb": 0.0, "Lu": 0.0}, "threshold_shift_V": -0.178, "largest_force_left_eV_per_angstrom": 0.373, "dopants": {"Lu": {"effective_coordination_number": 5.31, "oxygen_bond_angstrom": 2.19, "share_of_its_oxygens_on_Si": 0.6, "share_of_its_oxygens_on_Hf": 0.45}, "Yb": {"effective_coordination_number": 4.93, "oxygen_bond_angstrom": 2.168, "share_of_its_oxygens_on_Si": 0.55, "share_of_its_oxygens_on_Hf": 0.45}}, "Si_O_Si_bridges": 41, "oxygens_on_one_Si": 15, "O_O_bonds": 0}, "structure_from_the_learned_potentials": {"cell_angstrom": [10.5, 10.5, 29.0], "elements": "O Si O Si O O Si Si O Si O Si O O O O Si O O O O Si Si O O O Si O O O O O Si O O O O Si O O O O Si O O Si Si Si O O O Si O O Si O O O O O O Si Si O O O O O Si Si Si Si O O O O O Hf O Hf O Hf O O O O Hf O O O Hf O O O Hf Hf O O O O O Hf O O O Hf O O O O O Hf Hf Hf Hf Hf Hf O O Hf O O O O Hf Hf O Hf O O Hf O Hf O O O O Hf Hf Hf O O O O O O O O Yb O Lu Yb Lu O O O Lu Yb O O O Lu O Yb", "tags": "11000111100000111010100001100110101010001001010000001100100111111111110012121112111122121221121111122122122212211212212221221212222211112212121111111111111111111111", "positions_angstrom": [[9.615, 0.289, 15.461], [7.271, 2.664, 11.297], [5.775, 4.204, 5.628], [0.482, 7.724, 6.272], [7.397, 4.171, 7.638], [2.906, 3.671, 10.022], [6.348, 10.337, 11.598], [0.106, 1.112, 16.478], [7.136, 6.165, 13.441], [7.151, 4.893, 6.191], [1.87, 5.605, 8.507], [2.647, 4.184, 8.517], [4.549, 8.046, 6.529], [10.038, 4.964, 7.503], [6.961, 2.73, 9.727], [7.302, 7.759, 10.0], [5.742, 7.073, 9.956], [0.224, 9.252, 5.727], [4.502, 8.055, 10.138], [6.677, 8.81, 7.642], [6.382, 1.443, 11.937], [1.114, 0.074, 6.18], [10.056, 5.0, 5.872], [2.691, 8.866, 8.432], [0.391, 0.531, 7.548], [2.696, 3.605, 12.69], [2.75, 8.474, 14.673], [0.072, 7.45, 7.847], [1.223, 1.496, 5.398], [10.356, 6.028, 10.106], [10.291, 0.531, 12.45], [8.544, 4.627, 5.367], [2.939, 8.545, 10.012], [0.797, 4.043, 5.391], [3.311, 1.527, 11.53], [3.434, 2.932, 5.683], [6.895, 10.183, 10.048], [5.918, 7.465, 7.16], [4.088, 4.281, 7.782], [10.306, 6.548, 5.389], [8.859, 8.265, 14.35], [8.363, 1.619, 7.733], [0.286, 5.98, 8.528], [0.813, 2.623, 11.116], [2.669, 10.062, 6.233], [0.725, 6.775, 11.361], [9.507, 0.617, 8.355], [7.537, 9.067, 8.988], [5.611, 6.534, 8.453], [2.092, 7.518, 6.22], [8.942, 9.605, 8.46], [4.738, 3.371, 6.585], [1.167, 5.911, 12.619], [9.769, 1.045, 9.861], [7.131, 2.637, 8.123], [1.788, 3.089, 7.645], [1.661, 1.104, 16.047], [5.706, 2.26, 7.356], [6.842, 6.506, 6.223], [0.163, 0.154, 17.915], [4.878, 9.843, 11.916], [10.083, 1.618, 11.332], [6.058, 5.323, 12.593], [6.606, 3.833, 12.184], [4.741, 4.951, 13.345], [7.564, 0.308, 17.902], [7.304, 9.622, 12.705], [2.624, 9.831, 10.891], [3.374, 10.452, 12.274], [2.37, 2.853, 11.322], [1.808, 2.898, 6.007], [3.081, 8.616, 6.867], [1.822, 5.04, 15.955], [2.065, 9.062, 23.629], [7.375, 5.684, 17.95], [5.565, 9.06, 23.625], [7.051, 8.502, 18.806], [0.258, 6.747, 19.485], [9.043, 5.416, 19.902], [3.816, 2.662, 23.191], [10.157, 2.537, 17.136], [3.856, 1.757, 19.442], [3.211, 9.383, 15.932], [2.095, 0.319, 19.908], [3.818, 4.132, 21.8], [7.317, 4.131, 21.809], [3.654, 6.901, 19.529], [2.074, 6.619, 23.573], [8.954, 5.207, 16.039], [0.314, 4.135, 21.812], [7.314, 2.658, 23.195], [3.663, 7.25, 14.289], [5.596, 0.317, 19.794], [9.064, 6.618, 23.58], [5.731, 9.722, 17.704], [0.278, 1.593, 19.51], [3.886, 3.138, 17.827], [9.178, 7.98, 20.007], [2.059, 5.487, 19.931], [2.068, 3.811, 23.621], [7.319, 1.406, 21.609], [5.543, 4.408, 17.978], [3.823, 6.66, 21.614], [0.307, 1.409, 21.614], [1.88, 7.968, 19.35], [5.568, 5.249, 22.097], [0.312, 9.38, 21.815], [7.318, 6.658, 21.618], [6.767, 8.462, 16.273], [3.814, 9.38, 21.808], [9.063, 3.809, 23.629], [8.936, 4.17, 17.891], [2.241, 4.391, 17.859], [3.816, 7.911, 23.201], [3.76, 1.06, 15.717], [0.315, 7.914, 23.208], [9.065, 5.25, 22.104], [10.17, 7.857, 17.687], [5.566, 1.366, 23.561], [7.315, 7.91, 23.205], [3.814, 1.405, 21.609], [3.926, 0.528, 17.824], [7.317, 9.378, 21.81], [5.566, 6.616, 23.574], [8.94, 9.338, 18.535], [0.313, 2.662, 23.199], [5.673, 4.968, 16.148], [5.566, 10.494, 22.092], [0.317, 6.661, 21.623], [9.063, 9.062, 23.633], [2.063, 10.498, 22.098], [5.562, 3.808, 23.621], [7.448, 6.757, 19.611], [4.277, 8.473, 18.471], [2.378, 9.424, 13.308], [0.305, 5.268, 18.028], [2.063, 1.37, 23.565], [9.063, 10.498, 22.098], [7.244, 1.723, 19.426], [2.068, 5.251, 22.099], [7.203, 3.099, 17.84], [9.061, 1.367, 23.572], [8.806, 2.583, 11.675], [5.558, 5.813, 19.873], [1.2, 8.001, 15.019], [5.718, 0.346, 15.899], [3.746, 5.694, 17.971], [1.839, 2.797, 19.197], [0.149, 6.432, 16.096], [4.029, 2.875, 15.12], [0.132, 9.412, 13.698], [4.578, 2.731, 13.193], [7.545, 9.961, 15.04], [9.108, 0.208, 20.013], [5.551, 2.883, 19.726], [2.01, 7.358, 10.56], [2.314, 9.576, 18.022], [8.214, 7.718, 12.445], [3.894, 0.722, 13.716], [5.869, 6.039, 11.148], [9.116, 2.752, 19.541], [2.729, 5.364, 14.006], [10.225, 7.969, 11.915], [7.113, 6.339, 15.737]]}, "structure_after_r2SCAN": {"cell_angstrom": [10.5, 10.5, 29.0], "elements": "O Si O Si O O Si Si O Si O Si O O O O Si O O O O Si Si O O O Si O O O O O Si O O O O Si O O O O Si O O Si Si Si O O O Si O O Si O O O O O O Si Si O O O O O Si Si Si Si O O O O O Hf O Hf O Hf O O O O Hf O O O Hf O O O Hf Hf O O O O O Hf O O O Hf O O O O O Hf Hf Hf Hf Hf Hf O O Hf O O O O Hf Hf O Hf O O Hf O Hf O O O O Hf Hf Hf O O O O O O O O Yb O Lu Yb Lu O O O Lu Yb O O O Lu O Yb", "tags": "11000111100000111010100001100110101010001001010000001100100111111111110012121112111122121221121111122122122212211212212221221212222211112212121111111111111111111111", "positions_angstrom": [[9.722, 0.349, 15.238], [7.346, 2.685, 11.29], [5.775, 4.204, 5.628], [0.482, 7.724, 6.272], [7.397, 4.171, 7.638], [2.959, 3.714, 10.009], [6.378, 10.377, 11.56], [0.214, 1.139, 16.272], [7.178, 6.271, 13.286], [7.151, 4.893, 6.191], [1.87, 5.605, 8.507], [2.647, 4.184, 8.517], [4.549, 8.046, 6.529], [10.038, 4.964, 7.503], [7.005, 2.751, 9.728], [7.321, 7.773, 10.009], [5.762, 7.088, 9.937], [0.224, 9.252, 5.727], [4.553, 8.098, 10.123], [6.677, 8.81, 7.642], [6.411, 1.482, 11.901], [1.114, 0.074, 6.18], [10.056, 5.0, 5.872], [2.691, 8.866, 8.432], [0.391, 0.531, 7.548], [2.696, 3.617, 12.631], [2.882, 8.551, 14.614], [0.072, 7.45, 7.847], [1.223, 1.496, 5.398], [10.392, 6.049, 10.125], [10.482, 0.558, 12.408], [8.544, 4.627, 5.367], [2.978, 8.552, 10.001], [0.797, 4.043, 5.391], [3.342, 1.554, 11.416], [3.434, 2.932, 5.683], [6.894, 10.212, 10.006], [5.918, 7.465, 7.16], [4.088, 4.281, 7.782], [10.306, 6.548, 5.389], [8.972, 8.296, 14.254], [8.363, 1.619, 7.733], [0.286, 5.98, 8.528], [0.837, 2.659, 10.985], [2.669, 10.062, 6.233], [0.789, 6.82, 11.358], [9.507, 0.617, 8.355], [7.537, 9.067, 8.988], [5.611, 6.534, 8.453], [2.092, 7.518, 6.22], [8.942, 9.605, 8.46], [4.738, 3.371, 6.585], [1.2, 6.019, 12.678], [9.757, 1.018, 9.866], [7.131, 2.637, 8.123], [1.788, 3.089, 7.645], [1.778, 1.038, 15.863], [5.706, 2.26, 7.356], [6.842, 6.506, 6.223], [0.232, 0.18, 17.69], [4.914, 9.877, 11.863], [10.155, 1.622, 11.299], [6.126, 5.356, 12.493], [6.716, 3.859, 12.187], [4.771, 5.006, 13.173], [7.646, 0.394, 17.617], [7.382, 9.691, 12.641], [2.637, 9.851, 10.844], [3.405, 10.494, 12.198], [2.385, 2.868, 11.263], [1.808, 2.898, 6.007], [3.081, 8.616, 6.867], [1.884, 5.132, 15.815], [2.139, 9.195, 23.337], [7.458, 5.769, 17.705], [5.64, 9.193, 23.333], [7.097, 8.627, 18.591], [0.279, 6.858, 19.205], [9.1, 5.537, 19.652], [3.89, 2.795, 22.899], [10.288, 2.575, 16.916], [3.931, 1.905, 19.205], [3.525, 9.456, 15.797], [2.168, 0.419, 19.631], [3.892, 4.265, 21.508], [7.392, 4.264, 21.517], [3.713, 7.026, 19.251], [2.148, 6.752, 23.282], [9.017, 5.239, 15.795], [0.389, 4.268, 21.521], [7.389, 2.791, 22.904], [3.663, 7.254, 14.182], [5.699, 0.447, 19.534], [9.139, 6.751, 23.289], [5.785, 9.826, 17.483], [0.345, 1.686, 19.236], [3.941, 3.287, 17.64], [9.24, 8.104, 19.793], [2.122, 5.611, 19.658], [2.143, 3.944, 23.329], [7.394, 1.539, 21.318], [5.612, 4.523, 17.744], [3.898, 6.793, 21.323], [0.382, 1.542, 21.323], [1.905, 8.016, 18.89], [5.642, 5.382, 21.805], [0.387, 9.513, 21.524], [7.393, 6.791, 21.327], [6.793, 8.582, 16.065], [3.888, 9.513, 21.517], [9.138, 3.942, 23.337], [9.001, 4.257, 17.637], [2.302, 4.527, 17.704], [3.891, 8.044, 22.91], [3.889, 1.18, 15.551], [0.389, 8.047, 22.917], [9.14, 5.383, 21.813], [10.015, 7.86, 17.429], [5.641, 1.499, 23.269], [7.39, 8.043, 22.913], [3.889, 1.538, 21.318], [4.028, 0.666, 17.611], [7.392, 9.511, 21.519], [5.641, 6.749, 23.283], [8.977, 9.436, 18.299], [0.388, 2.795, 22.907], [5.754, 5.099, 15.927], [5.641, 10.627, 21.8], [0.392, 6.794, 21.332], [9.138, 9.194, 23.341], [2.138, 10.63, 21.806], [5.637, 3.941, 23.33], [7.515, 6.874, 19.341], [4.345, 8.643, 18.336], [2.463, 9.472, 13.256], [0.338, 5.353, 17.794], [2.138, 1.503, 23.274], [9.138, 10.631, 21.807], [7.334, 1.823, 19.148], [2.143, 5.384, 21.807], [7.277, 3.196, 17.581], [9.136, 1.5, 23.28], [8.862, 2.533, 11.709], [5.632, 5.938, 19.602], [1.335, 8.247, 15.134], [5.838, 0.506, 15.685], [3.83, 5.819, 17.721], [1.904, 2.903, 18.992], [0.199, 6.5, 15.852], [4.121, 2.99, 14.961], [0.256, 9.464, 13.665], [4.653, 2.794, 13.025], [7.637, 10.075, 14.93], [9.164, 0.344, 19.741], [5.649, 2.991, 19.463], [2.101, 7.327, 10.553], [2.412, 9.717, 17.765], [8.323, 7.805, 12.34], [3.939, 0.817, 13.592], [5.886, 5.945, 11.009], [9.2, 2.86, 19.259], [2.826, 5.339, 13.942], [10.332, 8.068, 11.847], [7.222, 6.468, 15.568]]}, "run_times": ["melt and quench of 2 cells with the learned potential PET-MAD, 64 runs (164 atoms): 2,031 to 5,452 s each on 4 vCPUs (AMD EPYC, Intel Xeon).", "r²SCAN relaxation in VASP, 128 runs (164 atoms): 2,058 to 8,592 s each on 16 vCPUs (AMD EPYC, Intel Xeon).", "HSE06 single point in VASP, 4 runs (164 atoms): 1,301 to 2,022 s each on 16 vCPUs (AMD EPYC, Intel Xeon)."]}